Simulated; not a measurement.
{"material": "amorphous SiO₂/largely crystalline HfO₂ with an oxide layer of 75% Mo and 25% Ti", "family": "dipole layers between amorphous silica and largely crystalline hafnia", "design": {"dopant": "Mo", "codopant": "Ti", "share": 25}, "added_cations_1e14_per_cm2": {"Mo": 5.44, "Ti": 1.81}, "method": "Learned potentials made this structure. NEP89 quenched the two films, and PET-MAD relaxed them, and then, with every mass set to 25 u, melted the middle of the stack at 5000 K, held it at 3200 K for 4.5 ps, cooled it to 1400 K in 9 ps and then to 100 K, and relaxed it. r²SCAN at 500 eV (PAW, Γ point, dipole correction) then relaxed it for up to 12 steps, towards 0.12 eV/Å. Atoms tagged 0 stayed where the potentials put them, and those tagged 2 moved as one body. The undoped stacks' and crystalline oxides' values were calculated beforehand in the DFT code, with the same PAW files. A threshold shift is the vacuum step of a blank, which is the same stack with a layer of HfO₂, less this stack's.", "check_against_measurements": "This method missed its check: for six elements, differences between mean shifts were 0.32 V off, where 0.25 was allowed and predicting no change gives 0.44. That supports a large change's direction, and not its size. The other quantities are unchecked. No measured shift was compared for Mo. Measured with Ti alone, in other stacks: about +0.25 V for 1 nm of its oxide (Maeng et al., Applied Physics Letters 96, 082905, 2010).", "limits": "There is no silicon channel, gate metal or fixed charge, and the layer was put at the interface by hand. The potentials have no explicit long-range electrostatics. PET-MAD's energies favour large dipoles more than r²SCAN's do, so it probably exaggerates differences between layers. The slab's free faces can set its gap. The melt's height is fixed by an assumed volume for each oxide, which the added thickness mostly repeats.", "note": "This is one small glass. Its step scatters from glass to glass by 0.6 to 1.2 V, depending on the layer, so only the mean of many is a prediction. A state's shares are as the DFT code divides it among the atoms, and another division would give other shares.", "zero_of_the_shifts": "The blank only adds HfO₂ to HfO₂, which should shift nothing, yet its vacuum step lies 0.26 ± 0.05 V from that of the stack with no layer, for an unknown cause. So the zero of these shifts is unsure by about that much, and those from the blank were mostly more negative than the measured ones.", "threshold_shift_of_all_cells_V": {"mean": -0.298, "standard_error": 0.073, "cells": 119, "mean_from_the_stack_with_no_layer": -0.015}, "r2SCAN": {"vacuum_step_hafnia_less_silica_eV": 0.062, "slab_gap_eV": 1.37, "highest_filled_state_shares": {"Si": 0.0, "O": 0.96, "Hf": 0.04, "Ti": 0.0, "Mo": 0.0}, "lowest_empty_state_shares": {"Si": 0.0, "O": 0.38, "Hf": 0.05, "Ti": 0.0, "Mo": 0.57}, "threshold_shift_V": -0.914, "largest_force_left_eV_per_angstrom": 0.185, "dopants": {"Mo": {"effective_coordination_number": 4.11, "oxygen_bond_angstrom": 1.8, "share_of_its_oxygens_on_Si": 0.15, "share_of_its_oxygens_on_Hf": 0.67}, "Ti": {"effective_coordination_number": 4.0, "oxygen_bond_angstrom": 1.833, "share_of_its_oxygens_on_Si": 0.33, "share_of_its_oxygens_on_Hf": 0.78}}, "Si_O_Si_bridges": 44, "oxygens_on_one_Si": 8, "O_O_bonds": 0}, "structure_from_the_learned_potentials": {"cell_angstrom": [10.5, 10.5, 30.0], "elements": "Si O Si O O O O O O Si O O O O Si Si O Si O Si O O O O Si O Si Si O O Si O O Si Si Si O O O Si O Si O O O Si Si Si Si O O O O O O O O O O O Si Si O O Si O O Si O O O O O O O Hf Hf O O Hf O O O Hf O O Hf O Hf O O Hf O Hf O O Hf Hf O O Hf O O Hf O O O O Hf Hf Hf O O O O O Hf O Hf O O O O O O O O Hf Hf O O O Hf Hf Hf O O O O O O Hf Hf O O O O O Ti O O O O Mo O O O O Mo O O O Mo O O O Mo O O Ti Mo O Mo O", "tags": "000101000011010100011110011110011111011001010010000110010001110111100011112121111121212121212111112212112121222211122122222112111221221212221222111111111111111111111111111111", "positions_angstrom": [[9.522, 5.212, 6.289], [1.116, 10.161, 7.5], [8.882, 2.516, 6.283], [2.062, 9.462, 11.415], [2.77, 6.05, 5.457], [7.971, 2.994, 12.137], [8.828, 3.955, 5.506], [6.67, 3.954, 8.855], [2.35, 8.626, 5.575], [1.227, 9.735, 5.91], [0.779, 7.65, 12.711], [9.401, 5.132, 12.506], [7.623, 1.512, 6.016], [4.446, 8.212, 10.047], [9.323, 7.994, 6.229], [3.305, 4.4, 9.039], [2.025, 3.406, 5.194], [4.542, 7.228, 8.74], [2.175, 1.933, 7.245], [2.902, 0.328, 11.096], [8.263, 0.968, 10.579], [0.688, 1.782, 9.357], [2.239, 1.763, 11.479], [5.944, 7.46, 7.921], [6.15, 8.318, 6.541], [4.146, 0.237, 12.168], [4.326, 7.422, 14.511], [9.988, 7.903, 9.343], [2.869, 0.381, 9.428], [8.635, 5.38, 7.657], [1.447, 2.0, 5.788], [7.233, 9.107, 10.295], [5.97, 2.135, 10.74], [7.54, 7.649, 10.966], [9.2, 3.839, 11.562], [1.282, 2.708, 10.578], [1.71, 0.561, 5.067], [4.216, 3.111, 9.254], [3.019, 6.904, 11.591], [3.375, 7.465, 6.025], [9.518, 6.581, 5.447], [7.214, 1.642, 11.647], [7.717, 8.217, 6.121], [4.186, 5.749, 9.388], [3.365, 7.484, 7.651], [2.111, 4.739, 6.171], [1.734, 7.892, 11.378], [8.258, 4.146, 8.632], [6.875, 0.624, 7.182], [3.033, 4.495, 7.466], [9.944, 7.774, 7.735], [6.672, 0.717, 12.832], [0.114, 3.092, 11.591], [5.924, 9.937, 6.634], [8.842, 2.826, 7.88], [9.764, 9.464, 9.743], [4.935, 7.755, 5.57], [0.576, 4.932, 6.669], [10.242, 9.147, 5.541], [8.766, 7.059, 10.047], [8.307, 10.169, 9.64], [5.743, 2.682, 9.256], [5.98, 1.523, 8.174], [8.16, 7.707, 12.487], [4.63, 7.296, 11.42], [8.967, 4.318, 10.047], [4.936, 7.512, 13.01], [1.67, 0.915, 8.398], [10.326, 1.927, 5.911], [8.086, 10.448, 8.027], [2.001, 4.066, 9.966], [0.888, 7.457, 10.048], [6.68, 0.132, 19.393], [4.863, 9.409, 17.775], [1.45, 4.757, 24.928], [9.353, 1.962, 17.861], [8.455, 6.202, 23.398], [9.055, 7.608, 18.794], [8.472, 1.163, 21.287], [10.21, 7.387, 20.612], [0.285, 1.505, 16.368], [1.401, 1.142, 21.253], [6.698, 2.366, 22.922], [10.217, 0.089, 20.7], [1.443, 2.314, 24.866], [0.816, 9.007, 20.281], [3.198, 3.609, 24.505], [8.581, 6.17, 21.252], [6.7, 3.616, 24.509], [10.03, 3.056, 19.375], [4.953, 10.008, 24.925], [3.032, 2.035, 20.633], [10.197, 7.609, 22.907], [3.072, 6.07, 20.416], [1.722, 6.73, 16.372], [1.411, 6.401, 21.336], [10.124, 6.712, 17.279], [2.713, 1.55, 16.671], [6.703, 10.336, 23.112], [8.456, 10.014, 24.923], [6.808, 1.903, 20.568], [3.203, 5.08, 23.113], [9.4, 1.662, 13.912], [6.748, 6.039, 20.577], [10.199, 10.335, 23.101], [0.534, 6.06, 19.051], [3.198, 2.359, 22.917], [6.714, 5.885, 18.521], [4.953, 0.951, 23.403], [10.203, 8.863, 24.491], [1.45, 0.948, 23.39], [10.192, 2.363, 22.911], [6.717, 3.938, 20.035], [9.532, 0.318, 18.852], [8.146, 6.879, 16.258], [8.451, 2.321, 24.874], [4.953, 6.198, 23.401], [3.909, 5.972, 15.205], [3.204, 8.861, 24.495], [6.713, 7.614, 22.916], [3.206, 7.608, 22.912], [3.205, 10.332, 23.104], [4.947, 4.76, 24.933], [4.932, 1.594, 21.16], [3.128, 7.676, 19.175], [1.452, 7.566, 24.86], [7.321, 9.186, 17.362], [1.101, 4.051, 18.949], [1.097, 8.191, 14.967], [8.462, 7.57, 24.873], [6.702, 5.087, 23.119], [8.819, 9.041, 20.92], [8.451, 0.955, 23.396], [1.452, 6.194, 23.394], [6.23, 0.604, 17.344], [4.946, 2.316, 24.878], [3.403, 0.035, 19.866], [4.958, 7.567, 24.871], [8.452, 4.764, 24.93], [10.202, 5.081, 23.109], [4.847, 5.989, 21.237], [6.708, 8.864, 24.501], [10.198, 3.61, 24.501], [1.454, 10.008, 24.916], [5.868, 3.95, 16.776], [2.244, 10.075, 17.346], [0.019, 8.499, 16.635], [2.185, 2.297, 18.612], [7.731, 9.0, 19.454], [5.857, 0.191, 15.31], [8.422, 9.368, 14.802], [3.064, 8.377, 14.657], [0.466, 10.032, 14.43], [3.324, 9.37, 18.589], [0.94, 4.549, 16.986], [8.226, 0.987, 16.361], [5.049, 2.579, 13.806], [6.478, 7.933, 19.99], [4.928, 0.917, 13.836], [7.283, 2.225, 18.401], [4.508, 1.523, 17.433], [8.667, 4.189, 17.286], [9.663, 0.578, 15.135], [2.577, 4.07, 20.427], [10.125, 6.714, 14.765], [6.172, 6.752, 11.02], [7.021, 4.203, 17.984], [2.918, 3.494, 15.884], [3.325, 5.201, 18.145], [9.638, 6.774, 13.053], [7.365, 8.36, 15.805], [3.347, 0.868, 14.865], [2.753, 5.165, 16.486], [5.675, 7.844, 15.362]]}, "structure_after_r2SCAN": {"cell_angstrom": [10.5, 10.5, 30.0], "elements": "Si O Si O O O O O O Si O O O O Si Si O Si O Si O O O O Si O Si Si O O Si O O Si Si Si O O O Si O Si O O O Si Si Si Si O O O O O O O O O O O Si Si O O Si O O Si O O O O O O O Hf Hf O O Hf O O O Hf O O Hf O Hf O O Hf O Hf O O Hf Hf O O Hf O O Hf O O O O Hf Hf Hf O O O O O Hf O Hf O O O O O O O O Hf Hf O O O Hf Hf Hf O O O O O O Hf Hf O O O O O Ti O O O O Mo O O O O Mo O O O Mo O O O Mo O O Ti Mo O Mo O", "tags": "000101000011010100011110011110011111011001010010000110010001110111100011112121111121212121212111112212112121222211122122222112111221221212221222111111111111111111111111111111", "positions_angstrom": [[9.522, 5.212, 6.289], [1.116, 10.161, 7.5], [8.882, 2.516, 6.283], [2.127, 9.508, 11.403], [2.77, 6.05, 5.457], [7.948, 3.065, 12.077], [8.828, 3.955, 5.506], [6.67, 3.954, 8.855], [2.35, 8.626, 5.575], [1.227, 9.735, 5.91], [0.76, 7.736, 12.606], [9.334, 5.209, 12.567], [7.623, 1.512, 6.016], [4.446, 8.292, 9.972], [9.323, 7.994, 6.229], [3.316, 4.417, 9.034], [2.025, 3.406, 5.194], [4.542, 7.228, 8.74], [2.175, 1.933, 7.245], [2.914, 0.405, 11.083], [8.33, 1.021, 10.544], [0.678, 1.799, 9.335], [2.189, 1.808, 11.459], [5.944, 7.46, 7.921], [6.15, 8.318, 6.541], [4.18, 0.402, 12.112], [4.371, 7.963, 14.378], [10.017, 7.937, 9.34], [2.88, 0.427, 9.417], [8.635, 5.38, 7.657], [1.447, 2.0, 5.788], [7.244, 9.17, 10.261], [5.989, 2.117, 10.699], [7.539, 7.734, 10.97], [9.185, 3.946, 11.57], [1.259, 2.758, 10.538], [1.71, 0.561, 5.067], [4.215, 3.121, 9.247], [3.078, 6.98, 11.581], [3.375, 7.465, 6.025], [9.518, 6.581, 5.447], [7.259, 1.686, 11.592], [7.717, 8.217, 6.121], [4.2, 5.758, 9.382], [3.365, 7.484, 7.651], [2.111, 4.739, 6.171], [1.778, 7.942, 11.322], [8.258, 4.146, 8.632], [6.875, 0.624, 7.182], [3.033, 4.495, 7.466], [9.944, 7.774, 7.735], [6.736, 0.754, 12.771], [0.109, 3.224, 11.527], [5.924, 9.937, 6.634], [8.842, 2.826, 7.88], [9.797, 9.5, 9.732], [4.935, 7.755, 5.57], [0.576, 4.932, 6.669], [10.242, 9.147, 5.541], [8.807, 7.124, 10.108], [8.343, 10.208, 9.627], [5.739, 2.69, 9.239], [5.98, 1.523, 8.174], [8.124, 7.868, 12.491], [4.656, 7.484, 11.392], [8.943, 4.403, 10.044], [4.96, 8.027, 12.865], [1.67, 0.915, 8.398], [10.326, 1.927, 5.911], [8.086, 10.448, 8.027], [2.002, 4.098, 9.937], [0.955, 7.507, 9.979], [6.964, 1.008, 19.163], [5.074, 10.212, 17.698], [1.741, 5.589, 24.641], [9.682, 2.671, 17.578], [8.746, 7.034, 23.111], [9.167, 8.364, 18.543], [8.778, 1.964, 21.002], [10.477, 8.162, 20.304], [0.583, 2.008, 16.12], [1.665, 1.927, 20.99], [6.989, 3.198, 22.635], [10.509, 0.87, 20.438], [1.735, 3.146, 24.578], [1.098, 9.779, 19.941], [3.49, 4.441, 24.217], [8.867, 6.988, 20.972], [6.991, 4.448, 24.221], [10.228, 3.766, 19.127], [5.244, 10.84, 24.637], [3.332, 2.775, 20.401], [10.488, 8.441, 22.62], [3.376, 6.763, 20.246], [1.672, 7.043, 15.961], [1.652, 7.151, 21.016], [10.051, 7.338, 17.043], [2.913, 2.204, 16.582], [6.994, 11.168, 22.824], [8.747, 10.846, 24.635], [7.141, 2.783, 20.329], [3.494, 5.912, 22.825], [9.701, 2.284, 13.744], [7.028, 6.906, 20.313], [10.491, 11.167, 22.814], [0.618, 6.74, 18.714], [3.489, 3.191, 22.629], [6.672, 6.682, 18.282], [5.244, 1.783, 23.115], [10.494, 9.695, 24.203], [1.742, 1.78, 23.102], [10.483, 3.195, 22.624], [7.066, 4.793, 19.771], [9.791, 1.057, 18.571], [8.068, 7.817, 16.054], [8.742, 3.153, 24.587], [5.244, 7.031, 23.114], [4.021, 6.483, 14.983], [3.496, 9.694, 24.207], [7.004, 8.446, 22.629], [3.498, 8.44, 22.625], [3.496, 11.164, 22.817], [5.238, 5.592, 24.645], [5.257, 2.445, 20.858], [3.424, 8.294, 18.962], [1.744, 8.398, 24.573], [7.528, 10.035, 17.169], [1.311, 4.785, 18.778], [1.099, 8.63, 14.672], [8.754, 8.402, 24.586], [6.993, 5.919, 22.832], [9.116, 9.832, 20.654], [8.742, 1.787, 23.109], [1.743, 7.026, 23.107], [6.496, 1.429, 17.178], [5.237, 3.149, 24.591], [3.67, 0.709, 19.805], [5.249, 8.399, 24.584], [8.743, 5.596, 24.642], [10.493, 5.913, 22.821], [5.17, 6.779, 20.994], [6.999, 9.696, 24.213], [10.49, 4.442, 24.213], [1.745, 10.84, 24.628], [6.152, 4.708, 16.495], [2.463, 10.77, 17.301], [0.185, 9.076, 16.339], [2.422, 2.951, 18.448], [7.98, 9.84, 19.218], [6.098, 0.65, 15.241], [8.55, 10.07, 14.567], [3.058, 8.863, 14.478], [0.574, 10.504, 14.08], [3.554, 10.052, 18.52], [1.114, 4.812, 16.808], [8.496, 1.721, 16.117], [5.148, 2.832, 13.449], [6.712, 8.802, 19.765], [5.007, 1.193, 13.702], [7.624, 3.099, 18.087], [4.762, 2.316, 17.184], [8.883, 5.379, 17.08], [9.92, 1.134, 14.915], [2.866, 4.793, 20.191], [9.975, 7.128, 14.715], [6.163, 6.842, 11.026], [7.24, 5.076, 17.734], [3.093, 3.989, 15.517], [3.394, 5.793, 17.843], [9.586, 6.906, 13.026], [7.307, 9.286, 15.57], [3.562, 1.236, 14.8], [2.821, 5.627, 16.192], [5.642, 8.53, 15.211]]}, "run_times": ["melt and quench of 2 cells with the learned potential PET-MAD, 64 runs (174 atoms): 2,381 to 6,620 s each on 4 vCPUs (AMD EPYC, Intel Xeon).", "r²SCAN relaxation, 127 runs (174 atoms): 99 to 1,526 s each on 16 vCPUs (AMD EPYC, Intel Xeon).", "HSE06 single point, 4 runs (174 atoms): 614 to 946 s each on 16 vCPUs (AMD EPYC, Intel Xeon)."]}